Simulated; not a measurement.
{"formula": "Na6PtAs2", "space_group": "R-3m", "property": "band gap", "method": {"name": "HSE06, without phonons or spin–orbit coupling, but for the values that name the coupling", "program": "dft", "known_error": "In our tests on nine compounds of Pd, Pt or Ir without moments, none an oxide, fluoride or chloride, HSE06 missed the measured gap by 0.3 eV on average, either way."}, "notes": ["The change that spin–orbit coupling makes to the gap is from HSE06 made self-consistent with it.", "Coordinates of k are in the reciprocal axes of the conventional cell.", "The remaining notes are on the crystal's structure and ground state.", "The ground state's two gaps alone don't show whether spin–orbit coupling has inverted the bands."], "structure": {"cell": {"a": 5.012, "c": 28.007}, "sites": [["Na", "6c", 0, 0, 0.1927], ["Na", "6c", 0, 0, 0.3005], ["Na", "6c", 0, 0, 0.4157], ["Pt", "3a", 0, 0, 0], ["As", "6c", 0, 0, 0.0886]], "relaxed_in": "r²SCAN", "starting_structure": "a calculated one from the Alexandria database"}, "values": {"band_gap_eV": 0.5, "gap_type": "indirect", "valence_top_at": "zone-boundary point k = (0, 0, 1.5)", "conduction_bottom_at": "zone-boundary point k = (0.5, 0, 0.5)", "least_direct_gap_eV": 0.69, "least_direct_gap_at": "Γ", "band_gap_with_spin_orbit_eV": 0.32, "least_direct_gap_with_spin_orbit_eV": 0.58}, "ground_state": {"method": "r²SCAN", "program": "dft", "energy_above_hull_meV_per_atom": 18, "band_gap_eV": 0.26, "band_gap_with_spin_orbit_eV": 0.08, "magnetic_order": "none"}, "run_times": {"this_property": ["HSE06 single point with band energies, 2 runs (9 atoms, 81 k-points): 15 s (bands at 3 k-points) and 21 s (bands at 5 k-points) on 16 vCPUs (AMD EPYC).", "HSE06+SOC single point with band energies, 2 runs (9 atoms, 81 k-points, bands at 3 k-points): 70 to 72 s each on 32 vCPUs (AMD EPYC).", "Together these used 85 vCPU-minutes."]}}